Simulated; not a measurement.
{"step": "Ru(acac)2* → Ru(CH3C(O)CHC(CH2)O)(acac)* + H*", "abbreviations": {"acac": "acetylacetonate, C5H7O2"}, "face": "Ru(10-15)", "about": "Part of a network of reactions for the thermal atomic layer deposition of Ru on itself. The slab was cut from the crystal at rev-vdW-DF2's lattice (a = 2.711, c = 4.276 Å), and is 7.2 Å thick, with its lowest 50% of atoms held. It has narrow (0001) terraces, between steps of both close-packed sorts. In rev-vdW-DF2's tests of this slab with Cl, CO and an adatom, a finer k-mesh than the energies' moved an energy of adsorption by up to 0.01 eV (0.6%), a wider cell (where the site was the same) by 0.01 eV (0.6%), and more held layers by 0.13 eV (7.0%), where the percentages are of those energies' mean size.", "method": "Plane-wave PAW DFT in our DFT code. rev-vdW-DF2 made the structures and vibrations, from starts that learned potentials proposed, and r²SCAN+rVV10, optB88-vdW and RPBE are single points on those structures. optB88-vdW is close kin to rev-vdW-DF2, so their agreement shows little, and RPBE has no dispersion, so it binds large fragments too weakly. A star marks what is adsorbed. Each fragment is alone in its cell on a clean face, where a film that grows is crowded and rough. Energies are electronic, with no zero-point energy unless they say so. The slab is Ru100, with its lowest 50 atoms held, in a cell of 1.69 nm² by 25 Å, with a dipole correction. Its k-mesh is 2×2 shifted for structures and 2×2 shifted for energies, which are extrapolated from a Gaussian smearing of 0.2 eV. Each energy had a search for lower electronic states. rev-vdW-DF2's also tested for a magnet, and the other methods have spin only where it found one. Wavenumbers are with the slab held still, so by the reduced mass the stretch of a bond to one of its atoms is too low, by up to about half where that atom is much the lighter. Reactants and products are each at their lowest found, and apart, from runs that aren't among those timed here. Atoms count as bonded within 1.22 times the sum of their covalent radii plus 0.1 Å, and hollows of different stacking aren't told apart.", "search": "The learned potential PET-MAD began 18 scans and 40 guesses with the bonds half made, and refined the lowest, which it also tried at 24 other places. Another learned potential climbed from 32 copies of the lowest tops. A second search began from a low pose of Ru(acac)2* that DFT had relaxed. DFT tried 6 of the lowest paths, and a lower one may exist. Moves between sites and conformers are taken to be faster than the step. One calculator jumped between all these structures, which is the likely cause of any warning on its trajectory's energy.", "known_errors": ["Against 15 barriers of small molecules on Ru, Rh, Ir and NiAl, derived from measurements (three are those of functionals that match molecular beams, one of them RPBE), the mean absolute error was 0.41 eV (46% of the mean size) in rev-vdW-DF2, 0.50 (55%) in r²SCAN+rVV10, 0.35 (39%) in optB88-vdW and 0.16 (18%) in RPBE. On average rev-vdW-DF2 put the 7 from the gas 0.56 eV (77%) too low, the 5 splittings on the surface 0.29 eV (31%) too low and the 3 recombinations 0.28 eV (22%) too high. In rev-vdW-DF2, 29 differences between them of over 0.2 eV (0.87 on average) were 58% off, and 86% had the right sign. So rev-vdW-DF2 missed our pass mark (0.2 eV and 25%, with differences under 50% off and 85% right in sign). RPBE met it. Trends between faces are barely tested. No measured case had a halogen, a precursor or a large ligand, or was on Mo or a silicide.", "In all 26 whole reactions that were checked against tabulated enthalpies (of metal halides, carbonyls and RuO₄), all four methods put the way from the gaseous precursor to the film too far uphill, by a mean 1.6 to 1.9 eV a molecule (47% to 57% of the mean size). Their spread doesn't show this error, and how it's shared among the steps is unknown.", "A random 162 steps were searched again on PET-MAD alone, about three times as hard and from another seed. In rev-vdW-DF2 its top was over 0.1 eV lower (about 14% of a typical barrier) in 24, and that much higher in 11. Only 10 of the lower ones were converged saddles that lead to the products, and those were at most 0.5 eV lower.", "As a test of the program alone, VASP made r²SCAN+rVV10 single points on the same structures for 1099 steps of smaller fragments without spin. Its barriers differed from our DFT code's by a mean 0.004 eV (0.6% of their mean size), and by at most 0.03."], "outcome": "The top is a saddle that was converged on DFT's forces, with a negative curvature along its mode. DFT relaxations from its two sides gave the structures before and after it. Those could stop at 0.05 eV/Å, so either may be a shelf and no true minimum.", "top_above_the_reactants_eV": {"rev-vdW-DF2": 0.36, "r²SCAN+rVV10": 0.34, "optB88-vdW": 0.51, "RPBE": 0.61, "range": "0.27 eV, 59% of their mean size (0.17 eV without RPBE)"}, "reaction_energy_eV": {"rev-vdW-DF2": -0.51, "r²SCAN+rVV10": -0.61, "optB88-vdW": -0.46, "RPBE": -0.34, "range": "0.27 eV, 56% of their mean size (0.15 eV without RPBE)", "signs": "agree"}, "rates": {"about": "By transition-state theory, at kT/h over the highest in free energy of the top and the two sides, with no tunnelling, diffusion or count of equivalent paths. Where two fragments meet, a constant is per site, and is to be multiplied by both coverages. The adsorbate's atoms vibrate harmonically on a rigid slab, with imaginary modes and those under 50 cm⁻¹ raised to that, which understates the entropy of what is loosely bound.", "°C": [200, 300, 400], "forward": {"rev-vdW-DF2_zero_point_change_to_the_top_eV": -0.14, "rev-vdW-DF2_prefactor_over_the_top_at_300_°C_per_s": "9.8e+11", "log10_rate_constant_per_s": {"rev-vdW-DF2": [9.6, 10.1, 10.4], "r²SCAN+rVV10": [9.8, 10.2, 10.5], "optB88-vdW": [8.1, 8.8, 9.3], "RPBE": [7.0, 7.9, 8.6], "range": [2.8, 2.3, 1.9], "range_without_RPBE": [1.7, 1.4, 1.2]}}, "backward": {"rev-vdW-DF2_zero_point_change_to_the_top_eV": -0.04, "rev-vdW-DF2_prefactor_over_the_top_at_300_°C_per_s": "1.1e+13", "log10_rate_constant_per_s": {"rev-vdW-DF2": [4.1, 5.7, 6.8], "r²SCAN+rVV10": [3.2, 5.0, 6.2], "optB88-vdW": [3.1, 4.9, 6.1], "RPBE": [3.2, 5.0, 6.2], "range": [1.0, 0.8, 0.7], "range_without_RPBE": [1.0, 0.8, 0.7]}}}, "in_rev-vdW-DF2": {"apart": {"Ru(acac)2*": "Ru to 5 Ru; C to 1 Ru (×4); O to 1 Ru (×3)", "Ru(CH3C(O)CHC(CH2)O)(acac)*": "Ru to 5 Ru; C to 1 Ru (×6); O to 1 Ru (×3)", "H*": "H to 2 Ru"}, "along_the_path": {"before": {"eV_against_the_top_on_the_structures_mesh": -0.37, "parting_C11–H14_Å": 1.1, "bonded": "Ru to 5 Ru; C to 1 Ru (×4); O to 1 Ru (×3)"}, "top": {"eV_against_the_top_on_the_structures_mesh": 0.0, "parting_C11–H14_Å": 1.45, "bonded": "Ru to 5 Ru; C to 1 Ru (×5); O to 1 Ru (×3); H to 1 Ru"}, "after": {"eV_against_the_top_on_the_structures_mesh": -0.57, "parting_C11–H14_Å": 2.33, "bonded": "Ru to 5 Ru; C to 1 Ru (×5); O to 1 Ru (×3); H to 3 Ru"}}, "at_the_top": {"bonds_to_the_slab_Å": {"Ru1–Ru(s)": [2.45, 2.55, 2.61, 2.63, 2.64], "C6–Ru(s)": [2.23], "O7–Ru(s)": [1.98], "C8–Ru(s)": [2.16], "C11–Ru(s)": [2.34], "H14–Ru(s)": [1.72], "O15–Ru(s)": [2.12], "O21–Ru(s)": [2.11], "C22–Ru(s)": [2.22], "C24–Ru(s)": [2.24]}, "own_bonds_Å": {"C2–C6": 1.51, "C6–O7": 1.35, "C6–C8": 1.45, "C8–C10": 1.44, "C10–C11": 1.46, "Ru1–O15": 2.13, "C10–O15": 1.34, "C16–C20": 1.5, "C20–O21": 1.27, "C20–C22": 1.45, "C22–C24": 1.46, "C24–C25": 1.51, "Ru1–O29": 1.99, "C24–O29": 1.34}, "bader_charge_e": -1.18, "bader_charges_e": {"Ru1": 0.48, "C2": 0.02, "C6": 0.53, "O7": -1.0, "C8": -0.12, "C10": 0.56, "C11": -0.12, "O15": -1.04, "C16": -0.0, "C20": 0.82, "O21": -1.1, "C22": -0.15, "C24": 0.54, "C25": 0.01, "O29": -1.01}, "work_function_eV": {"clean": 4.87, "with_it": 4.25}, "d_band_centre_of_the_bonded_atoms_when_clean_eV": -1.44, "largest_move_of_a_slab_atom_Å": 0.18, "wavenumbers_cm-1": "896i 50 72 76 84 85 99 101 138 146 155 162 183 187 204 213 239 248 252 277 284 302 320 342 345 371 377 410 419 445 487 490 547 548 598 599 625 643 767 800 834 866 867 880 891 950 961 976 987 990 993 1060 1076 1098 1126 1195 1204 1233 1240 1284 1324 1326 1345 1366 1382 1383 1396 1402 1414 1415 1416 1425 1486 1685 2765 2896 2916 2926 2953 2991 2993 3009 3024 3045 3047 3055 3060", "structure_Å": "Ru1 0.00 0.00 0.54; C2 -5.02 -3.62 2.64; H3 -5.98 -3.41 2.14; H4 -4.80 -4.69 2.55; H5 -5.13 -3.35 3.71; C6 -3.93 -2.76 2.03; O7 -4.23 -1.45 1.97; C8 -2.58 -3.29 2.07; H9 -2.42 -4.24 2.59; C10 -1.39 -2.60 1.61; C11 -0.08 -3.24 1.59; H12 0.72 -2.53 1.87; H13 -0.01 -4.18 2.15; H14 0.71 -3.57 0.42; O15 -1.48 -1.28 1.40; C16 4.37 1.84 3.07; H17 4.07 2.40 3.97; H18 5.00 0.98 3.34; H19 4.97 2.52 2.44; C20 3.19 1.39 2.27; O21 3.18 0.19 1.86; C22 2.14 2.34 1.99; H23 2.36 3.37 2.29; C24 0.73 1.96 2.06; C25 -0.27 3.03 2.45; H26 -0.36 3.08 3.55; H27 -1.27 2.80 2.04; H28 0.05 4.05 2.12; O29 0.34 0.71 2.37; Ru(s) -0.68 1.14 -1.52; Ru(s) 0.66 -1.36 -1.51; Ru(s) -2.01 -1.17 -0.66; Ru(s) 1.35 2.18 -0.07; Ru(s) 2.54 -0.25 -0.10; Ru(s) -3.27 -3.53 0.05; Ru(s) -4.54 -1.03 0.06; Ru(s) -0.64 -3.61 -0.65"}}, "notes": ["Whatever has over nine atoms other than H is in a wider cell than the rest. Each energy is taken against its own cell's clean slab."], "run_times": ["a search for a fragment's poses with the learned potential PET-MAD (129 atoms): 1,511 s on 16 vCPUs (AMD EPYC).", "a search for a step's saddles with the learned potential PET-MAD, 2 runs (129 atoms): 1,891 to 1,936 s each on 16 vCPUs (AMD EPYC, AMD EPYC 9755).", "rev-vdW-DF2 search for a saddle and its ends in our DFT code, with the learned potential PET-MAD choosing the steps, 2 runs (129 atoms): 7,349 to 8,102 s each on 16 vCPUs (AMD EPYC 9755, Intel Xeon).", "rev-vdW-DF2 relaxation of a slab in our DFT code (100 atoms): 60 s on 16 vCPUs (AMD EPYC).", "rev-vdW-DF2 single point on a slab in our DFT code, with a search for lower electronic states, 3 runs (100 to 129 atoms): 44 to 1,541 s each on 16 vCPUs (AMD EPYC, AMD EPYC 9755).", "r²SCAN+rVV10 single point on a slab in our DFT code, with a search for lower electronic states, 2 runs (100 to 129 atoms): 226 to 1,112 s each on 16 vCPUs (AMD EPYC, Intel Xeon Platinum 8259CL).", "optB88-vdW single point on a slab in our DFT code, with a search for lower electronic states, 2 runs (100 to 129 atoms): 54 to 194 s each on 16 vCPUs (AMD EPYC, AMD EPYC 9755).", "RPBE single point on a slab in our DFT code, with a search for lower electronic states, 2 runs (100 to 129 atoms): 59 to 154 s each on 16 vCPUs (AMD EPYC 9755, Intel Xeon).", "searches for saddles and their ends with a learned potential, and not DFT (129 atoms): 40 s on one shared H100.", "rev-vdW-DF2 force constants of an adsorbate by finite differences in our DFT code, 5 runs (129 atoms): 3,154 to 4,392 s each on 16 vCPUs (AMD EPYC 9755)."]}